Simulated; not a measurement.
{"material": "Fm-3m ScS(100) on Fm-3m InTe(111)", "family": "joints between two conductors", "design": {"substrate": "InTe", "film": "ScS", "fit": 1}, "method": "One abrupt interface between two stoichiometric slabs in vacuum, at 0 K, with the film strained to the substrate. Indices are on the axes of each space group's standard setting. Each crystal was relaxed beforehand in r²SCAN+rVV10 in VASP. The learned potential PET-MAD ranked its faces and endings, and with D3 chose the arrangement, and but for magnetic metals and some other magnets set the film's thinning and inner displacements and each slab's far face, which DFT holds as they are. r²SCAN+rVV10 in our DFT code (PAW, 480 eV, dipole correction) relaxed up to 6 Å on each side of the interface, and the same atoms of each slab alone, for up to three pairs of endings. The values are those of the pair with the highest work of separation less the cost of its two cuts, which is the potential's less what the bare slabs gain in DFT.", "check_against_measurements": {"summary": "The works were compared with published values for 30 pairs. The 6 pairs of solid elements, whose values rest on estimated surface energies, were 0.27 J/m² off (root mean square), but the 24 of a metal on a carbide, nitride or boride, mostly measured as liquid drops and then raised by 28% (the median by which the solid metals' calculated surface energies exceed their liquids' measured surface tensions), were 1.3 J/m² too high on average, and their differences hardly beat predicting none (1.15 against 1.26 J/m²). The work functions of 41 faces, nearly all of elements, were 0.31 eV off, and 0.11 eV too low on average. Works between other compounds, and the distance, are unchecked. About a fifth of the library was added after this comparison: most of its magnets, ordered alloys and semimetals, every crystal of over 24 atoms, and those with Pr, Nd or a noble gas.", "properties": {"work of separation": {"bar": "missed, with an error in a change of 1.18 J/m², against a bar of 0.45 and 1.44 for predicting no change", "least_change_taken_as_resolved": "1.45 J/m²"}, "contact potential": {"bar": "missed, with an error in a change of 0.41 eV, against a bar of 0.30 and 0.82 for predicting no change", "least_change_taken_as_resolved": "0.45 eV"}}}, "warnings": ["Nothing tests how far the two crystals would react in time, or whether this interface could be grown. Other faces, endings or oxygen contents can give very different values."], "substrate": {"formula": "InTe", "space_group": "Fm-3m", "lattice_lengths_A": [6.197, 6.197, 6.197], "face": "(111)", "cells_in_the_ending": 1, "outer_planes_before_relaxing": "Te, In at 1.8 Å", "on_the_relaxed_bare_face": "each element's outermost atom lies at a depth of 0.0 Å for Te and 1.4 Å for In", "bare_work_function_eV": 5.0}, "film": {"formula": "ScS", "space_group": "Fm-3m", "lattice_lengths_A": [5.205, 5.205, 5.205], "face": "(100)", "cells_in_the_ending": 1, "outer_planes_before_relaxing": "ScS, ScS at 2.6 Å", "on_the_relaxed_bare_face": "each element's outermost atom lies at a depth of 0.0 Å for S and 0.3 Å for Sc", "note": "The lattice lengths are the unstrained crystal's, and the bare levels the strained film's.", "bare_work_function_eV": 2.75}, "fit": "6 cells of ScS(100) on 5 of InTe(111), with [01-1] along [1-21], in 83.2 Å² and 100 atoms; the film is strained by +3.1% and −0.8% in the plane and −0.1% along its normal", "values": {"work_of_separation_J_per_m2": 1.02, "shortest_distance_across_A": 2.88, "contact_potential_eV": -2.25}, "standard_errors": {}, "definitions": {"work_of_separation_J_per_m2": "The energy to part the interface into two relaxed slabs, with the film still strained.", "shortest_distance_across_A": "The shortest distance between an atom of the substrate and one of the film.", "contact_potential_eV": "The film's work function less the substrate's, on the bare faces that join."}, "search": ["the learned potential PET-MAD, with D3's dispersion, relaxed 32 placings of 2 pairs of endings, and has a work of separation of 1.05 J/m² for this one", "InTe ends, before relaxing and in one cell of its face, in Te, In at 1.8 Å", "ScS ends, before relaxing and in one cell of its face, in ScS, ScS at 2.6 Å"], "other_endings": ["in the same DFT with InTe ending in In, Te at 1.8 Å, which ranks 0.15 J/m² behind: contact potential −1.36 eV and work of separation 0.88 J/m², with a bare work function of 4.11 eV for InTe and Sc–In nearest across (its joined cell's furthest atom, of Te, moved 0.59 Å)"], "bonding": "shortest distance across 2.88 Å (Sc–Te, the film's atom first); contacts within 1.17 times their covalent radii and 0.7 Å of both atoms' shortest: Sc–Te 8.4 per nm² at 2.88–3.27 Å", "structure": {"cell_A": [[0.0, 7.59, 0.0], [-10.956, -3.795, 0.0], [0.0, 0.0, 40.32]], "symbols": "In Te In Te In Te In Te In Te In Te In Te In Te In Te In Te In Te In Te In Te In Te In Te In Te In Te In Te In Te In Te Sc S Sc S Sc S Sc S Sc S Sc S Sc S Sc S Sc S Sc S Sc S Sc S Sc S Sc S Sc S Sc S Sc S Sc S Sc S Sc S Sc S Sc S Sc S Sc S Sc S Sc S Sc S Sc S Sc S Sc S", "substrate_atoms": 40, "positions_from_the_learned_potential_A": [[-8.76, 2.53, 7.23], [-6.57, 1.26, 9.18], [-8.76, -0.0, 10.98], [-8.76, 2.53, 12.81], [-6.57, 1.27, 14.6], [-8.75, -0.03, 16.34], [-8.75, 2.53, 18.2], [-6.54, 1.18, 19.84], [-4.38, 2.53, 7.23], [-2.19, 1.26, 9.18], [-4.38, -0.0, 10.98], [-4.38, 2.53, 12.81], [-2.19, 1.27, 14.6], [-4.38, -0.04, 16.34], [-4.38, 2.56, 18.13], [-2.22, 1.18, 19.85], [-6.57, -1.26, 7.23], [-4.38, 5.06, 9.18], [-6.57, 3.79, 10.98], [-6.57, -1.27, 12.81], [-4.38, 5.06, 14.6], [-6.57, 3.8, 16.3], [-6.57, -1.29, 18.22], [-4.38, 5.04, 19.75], [-10.95, -1.26, 7.23], [-8.76, -2.53, 9.18], [-10.95, 3.79, 10.98], [-10.96, -1.27, 12.81], [-8.76, -2.53, 14.6], [-0.01, 7.56, 16.34], [-0.01, 2.53, 18.2], [-8.68, -2.56, 19.77], [-2.18, 6.33, 7.23], [-10.95, 1.26, 9.18], [-2.19, 3.79, 10.98], [-2.19, 6.33, 12.81], [0.0, 5.06, 14.6], [-2.19, 3.8, 16.3], [-2.2, 6.3, 18.22], [-0.08, 5.02, 19.77], [-8.03, -2.61, 32.8], [-9.85, -0.71, 33.09], [-9.85, -0.71, 30.41], [-8.03, -2.61, 30.34], [-8.03, -2.6, 27.8], [-9.85, -0.71, 27.8], [-9.85, -0.71, 25.23], [-8.03, -2.61, 25.2], [-8.07, -2.61, 22.59], [-9.86, -0.71, 22.66], [-8.03, 1.19, 32.8], [-9.85, 3.09, 33.09], [-9.85, 3.09, 30.41], [-8.03, 1.19, 30.34], [-8.03, 1.19, 27.8], [-9.85, 3.09, 27.8], [-9.86, 3.09, 25.23], [-8.02, 1.19, 25.16], [-7.97, 1.18, 22.53], [-9.85, 3.08, 22.66], [-0.72, 1.19, 32.8], [-2.55, 3.09, 33.09], [-2.55, 3.09, 30.41], [-0.72, 1.19, 30.34], [-0.72, 1.19, 27.8], [-2.55, 3.09, 27.8], [-2.55, 3.09, 25.24], [-0.74, 1.19, 25.16], [-0.79, 1.18, 22.53], [-2.57, 3.11, 22.67], [-0.72, 4.98, 32.8], [-2.55, -0.71, 33.09], [-2.55, -0.71, 30.41], [-0.72, 4.98, 30.34], [-0.72, 4.99, 27.8], [-2.55, -0.71, 27.8], [-2.55, -0.71, 25.24], [-0.73, 4.98, 25.2], [-0.69, 4.98, 22.59], [-2.57, -0.74, 22.68], [-4.38, 1.19, 32.8], [-6.2, 3.09, 33.09], [-6.2, 3.09, 30.41], [-4.38, 1.19, 30.34], [-4.38, 1.19, 27.8], [-6.2, 3.09, 27.8], [-6.2, 3.09, 25.24], [-4.38, 1.19, 25.12], [-4.38, 1.17, 22.04], [-6.19, 3.11, 22.67], [-4.38, 4.98, 32.8], [-6.2, -0.71, 33.09], [-6.2, -0.71, 30.41], [-4.38, 4.98, 30.34], [-4.38, 4.99, 27.8], [-6.2, -0.71, 27.8], [-6.2, -0.71, 25.24], [-4.38, 4.98, 25.22], [-4.38, 4.98, 22.62], [-6.19, -0.75, 22.68]], "relaxed_positions_A": [[-8.76, 2.53, 7.23], [-6.57, 1.26, 9.18], [-8.76, -0.0, 10.98], [-8.76, 2.53, 12.81], [-6.57, 1.27, 14.6], [-8.78, -0.04, 16.35], [-8.76, 2.53, 18.18], [-6.58, 1.19, 19.85], [-4.38, 2.53, 7.23], [-2.19, 1.26, 9.18], [-4.38, -0.0, 10.98], [-4.38, 2.53, 12.81], [-2.19, 1.27, 14.6], [-4.41, -0.06, 16.35], [-4.4, 2.55, 18.13], [-2.24, 1.19, 19.86], [-6.57, -1.26, 7.23], [-4.38, 5.06, 9.18], [-6.57, 3.79, 10.98], [-6.57, -1.27, 12.81], [-4.38, 5.06, 14.6], [-6.6, 3.79, 16.31], [-6.59, -1.27, 18.21], [-4.41, 5.04, 19.74], [-10.95, -1.26, 7.23], [-8.76, -2.53, 9.18], [-10.95, 3.79, 10.98], [-10.96, -1.27, 12.81], [-8.76, -2.53, 14.6], [-0.04, 7.55, 16.35], [-0.04, 2.53, 18.18], [-8.72, -2.56, 19.75], [-2.18, 6.33, 7.23], [-10.95, 1.26, 9.18], [-2.19, 3.79, 10.98], [-2.19, 6.33, 12.81], [0.0, 5.06, 14.6], [-2.22, 3.79, 16.31], [-2.22, 6.33, 18.21], [-0.1, 5.04, 19.75], [-8.03, -2.62, 32.81], [-9.86, -0.72, 33.1], [-9.86, -0.72, 30.43], [-8.03, -2.62, 30.35], [-8.03, -2.61, 27.82], [-9.86, -0.72, 27.82], [-9.86, -0.72, 25.22], [-8.04, -2.61, 25.21], [-8.09, -2.61, 22.6], [-9.86, -0.71, 22.65], [-8.03, 1.18, 32.81], [-9.86, 3.08, 33.1], [-9.86, 3.08, 30.43], [-8.03, 1.18, 30.35], [-8.03, 1.18, 27.82], [-9.86, 3.08, 27.82], [-9.86, 3.08, 25.22], [-8.03, 1.18, 25.2], [-7.98, 1.18, 22.59], [-9.86, 3.08, 22.65], [-0.73, 1.18, 32.81], [-2.56, 3.08, 33.1], [-2.55, 3.08, 30.43], [-0.73, 1.18, 30.35], [-0.73, 1.18, 27.82], [-2.56, 3.08, 27.82], [-2.55, 3.08, 25.24], [-0.73, 1.18, 25.19], [-0.79, 1.17, 22.59], [-2.57, 3.11, 22.68], [-0.73, 4.97, 32.81], [-2.56, -0.72, 33.1], [-2.55, -0.72, 30.43], [-0.73, 4.97, 30.35], [-0.73, 4.98, 27.82], [-2.56, -0.72, 27.82], [-2.55, -0.72, 25.24], [-0.73, 4.98, 25.21], [-0.68, 4.98, 22.6], [-2.57, -0.75, 22.68], [-4.38, 1.18, 32.81], [-6.21, 3.08, 33.1], [-6.21, 3.08, 30.43], [-4.38, 1.18, 30.35], [-4.38, 1.18, 27.82], [-6.21, 3.08, 27.82], [-6.22, 3.09, 25.24], [-4.38, 1.18, 25.12], [-4.38, 1.17, 22.26], [-6.2, 3.11, 22.68], [-4.38, 4.97, 32.81], [-6.21, -0.72, 33.1], [-6.21, -0.72, 30.43], [-4.38, 4.97, 30.35], [-4.38, 4.98, 27.82], [-6.21, -0.72, 27.82], [-6.22, -0.72, 25.24], [-4.38, 4.98, 25.23], [-4.39, 4.98, 22.63], [-6.2, -0.75, 22.68]], "largest_force_eV_per_A": 0.053}, "run_times": ["structure search with the learned potential PET-MAD and D3 (100 atoms): 158 s on 16 vCPUs (AMD EPYC).", "r²SCAN+rVV10 relaxation of a slab in our DFT code, 5 runs (40 to 100 atoms): 42 to 198 s each on 16 vCPUs (AMD EPYC, Intel Xeon).", "r²SCAN+rVV10 single point of a slab in our DFT code, 5 runs (40 to 100 atoms): 30 to 381 s each on 16 vCPUs (AMD EPYC, Intel Xeon)."]}